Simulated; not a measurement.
{"formula": "CrRuPt2", "space_group": "P4/mmm", "property": "Bader charges", "method": {"name": "r²SCAN, with Bader's analysis of the density", "program": "our DFT code", "known_error": "In our tests on over 100 crystals, our DFT code's and VASP's mean charges of an element differed by 0.01 e in the median, and by about 0.3 e at most, in perchlorates, where our DFT code's match a calculation with all the electrons."}, "notes": ["A Bader charge is not an oxidation state: in a salt it's usually smaller, and in an alloy it also counts how the atoms share the space.", "Our own script averages the atoms' charges, and gives any maximum of the density on a bond between two like atoms of a non-metal or metalloid to those atoms.", "Electrons between the atoms, as in an electride, count as an atom's unless the density has a maximum there.", "The values leave out spin–orbit coupling.", "The remaining notes are on the crystal's structure and ground state.", "r²SCAN puts the magnetic metals Cr, Fe and Co too low in energy beside many of their compounds, so one that has been made can seem unstable, most of all where that element is among its competing phases.", "The magnetic orders were compared without spin–orbit coupling, which is strong on Ru, and can change which is lowest.", "r²SCAN can give a metal moments that are too large, or that the real one lacks, and can choose the wrong order."], "structure": {"cell": {"a": 3.838, "c": 3.878}, "sites": [["Cr", "1a", 0, 0, 0], ["Ru", "1c", 0.5, 0.5, 0], ["Pt", "2e", 0, 0.5, 0.5]], "relaxed_in": "r²SCAN", "starting_structure": "a calculated one from the Alexandria database"}, "values": {"mean_charges_e": {"Cr": 1.1, "Ru": 0.1, "Pt": -0.6}, "mean_basin_volumes_Å3": {"Cr": 9.4, "Ru": 14.3, "Pt": 16.7}}, "ground_state": {"method": "r²SCAN", "program": "our DFT code", "energy_above_hull_meV_per_atom": 126, "magnetic_order": "ferrimagnetic"}, "run_times": {"this_property": ["Our DFT code, r²SCAN single point with Bader charges (4 atoms, 3,456 k-points, spin-polarised): 57 s on 4 vCPUs (AMD EPYC)."]}}